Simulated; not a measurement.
{"formula": "HgGa4Sb4Se", "space_group": "R3m", "property": "Bader charges", "method": {"name": "r²SCAN+rVV10, with Bader's analysis of the density", "program": "our DFT code", "known_error": "In our tests on over 100 crystals, our DFT code's and VASP's mean charges of an element differed by 0.01 e in the median, and by about 0.3 e at most, in perchlorates, where our DFT code's match a calculation with all the electrons."}, "notes": ["Sites are numbered by element in the order of the structure's list, and are given only where an element's atoms differ by 0.05 e or more.", "A Bader charge is not an oxidation state: in a salt it's usually smaller, and in an alloy it also counts how the atoms share the space.", "Our own script averages the atoms' charges, and gives any maximum of the density on a bond between two like atoms of a non-metal or metalloid to those atoms.", "The values leave out spin–orbit coupling.", "The remaining notes are on the crystal's structure and ground state.", "With spin–orbit coupling a gap in r²SCAN+rVV10 is usually too narrow, so it needn't be nearer the real one than the gap without."], "caution": "The crystal's structure or ground state is in some doubt; see the notes after the results.", "structure": {"cell": {"a": 4.317, "c": 52.999}, "sites": [["Hg", "3a", 0, 0, 0], ["Ga", "3a", 0, 0, 0.1992], ["Ga", "3a", 0, 0, 0.4], ["Ga", "3a", 0, 0, 0.5991], ["Ga", "3a", 0, 0, 0.7994], ["Sb", "3a", 0, 0, 0.1494], ["Sb", "3a", 0, 0, 0.5492], ["Sb", "3a", 0, 0, 0.7495], ["Sb", "3a", 0, 0, 0.9487], ["Se", "3a", 0, 0, 0.3544]], "relaxed_in": "r²SCAN+rVV10", "starting_structure": "a calculated one, made by putting other elements into a structure from the Materials Project or the Crystallography Open Database and relaxing it with the learned potential PET-OMat"}, "values": {"mean_charges_e": {"Hg": 0.25, "Ga": 0.42, "Sb": -0.33, "Se": -0.6}, "charges_of_unlike_sites_e": {"Ga1": 0.37, "Ga2": 0.56, "Ga3": 0.37, "Ga4": 0.37, "Sb1": -0.37, "Sb2": -0.37, "Sb3": -0.37, "Sb4": -0.21}, "mean_basin_volumes_Å3": {"Hg": 28.9, "Ga": 20.2, "Sb": 36.1, "Se": 31.0}}, "ground_state": {"method": "r²SCAN+rVV10", "program": "our DFT code", "energy_above_hull_meV_per_atom": 27, "magnetic_order": "none"}, "notes_on_the_results": {"notes": ["The remaining notes are on the crystal's structure and ground state.", "In r²SCAN+rVV10, a gap as narrow as this crystal's is often half the real one, or less."]}, "run_times": {"this_property": ["Our DFT code, r²SCAN+rVV10 single point with Bader charges (10 atoms, 169 k-points): 34 s on 4 vCPUs (AMD EPYC)."]}}